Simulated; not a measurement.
{"series": "Capture at the levels of Ti_Zn in zinc-blende ZnS", "what_changes": "the charge", "about": "These values are gathered from the members' own records, and the series may have further members that aren't given here. A pair of members is compared in the methods that have both. The methods disagree on it if two put it in opposite orders, each by more than any stated margin, and it's otherwise too close to tell if one is within that margin. Signs are counted likewise. A percentage is null where the mean size is within the margin. Agreement between methods doesn't show that they're right.", "quantities": [{"quantity": "the level above the valence band, in eV", "methods_and_checks": ["DFT, in supercells of 120 to 224 sites, with the screened hybrid HSE06, r²SCAN with 1/ε∞ of exact exchange (DD-r²SCAN), the middle-range hybrid HISS and plain r²SCAN. Each has its own band edges and its own curves, along the line between the two charges' minima. A small v is a vacancy. HSE06's levels passed their lab check, missing 55 measured ones, mostly in Si, Ge and GaN, by 0.13 eV on average (10% of the gap), while HISS's and r²SCAN's failed it. HSE06's differences within a host missed by 0.14 eV, nearly their own mean size, its only three in oxides were about 0.4 eV too shallow, and no gate oxide or silicon nitride was checked."], "members": [{"member": "(+2/+1)", "HSE06": 0.63, "DD-r²SCAN": 0.81, "HISS": 0.47, "r²SCAN": 0.53}, {"member": "(+1/0)", "HSE06": 1.88, "HISS": 1.94, "r²SCAN": 1.51}]}, {"quantity": "the mean of the two charges' relaxation energies, in eV", "methods_and_checks": ["DFT, in supercells of 120 to 224 sites, with the screened hybrid HSE06, r²SCAN with 1/ε∞ of exact exchange (DD-r²SCAN), the middle-range hybrid HISS and plain r²SCAN. Each has its own band edges and its own curves, along the line between the two charges' minima. A small v is a vacancy. These missed their lab check: 20 in HSE06, mostly in GaN, were too large by 0.17 eV on average (53% of their mean), as an offset and not a factor, though changes within a host were good to 28%."], "members": [{"member": "(+2/+1)", "HSE06": 0.49, "DD-r²SCAN": 0.51, "HISS": 0.58, "r²SCAN": 0.4}, {"member": "(+1/0)", "HSE06": 0.38, "DD-r²SCAN": 0.4, "HISS": 0.45, "r²SCAN": 0.33}], "agreement": {"margin": 0.03, "all methods": {"on_each_member's_sign": {"disagree": 0}, "on_each_pair's_order": {"disagree": 0}}, "DD-r²SCAN against HSE06": {"on_each_member's_sign": {"disagree": 0}, "on_each_pair's_order": {"disagree": 0}, "mean_difference": 0.02, "mean_absolute_difference_as_percent_of_the_mean_size": 4.6, "mean_absolute_difference_in_changes_between_members_as_percent_of_their_mean_size": 0.0}, "HISS against HSE06": {"on_each_member's_sign": {"disagree": 0}, "on_each_pair's_order": {"disagree": 0}, "mean_difference": 0.08, "mean_absolute_difference_as_percent_of_the_mean_size": 18.4, "mean_absolute_difference_in_changes_between_members_as_percent_of_their_mean_size": 18.2}, "r²SCAN against HSE06": {"on_each_member's_sign": {"disagree": 0}, "on_each_pair's_order": {"disagree": 0}, "mean_difference": -0.07, "mean_absolute_difference_as_percent_of_the_mean_size": 16.1, "mean_absolute_difference_in_changes_between_members_as_percent_of_their_mean_size": 36.4}}}, {"quantity": "the classical barrier to capturing an electron, in eV, where the level is in the gap and the curves give one under 2.5", "methods_and_checks": ["DFT, in supercells of 120 to 224 sites, with the screened hybrid HSE06, r²SCAN with 1/ε∞ of exact exchange (DD-r²SCAN), the middle-range hybrid HISS and plain r²SCAN. Each has its own band edges and its own curves, along the line between the two charges' minima. A small v is a vacancy. These missed their lab check: half of 16 in HSE06 were 0.12 to 2.3 eV where the measured activation energy is under 0.09, so a high one doesn't show that the real capture is slow."], "members": [{"member": "(+2/+1)", "note": "HSE06's is over 2.5. r²SCAN's rests on an extended curve."}, {"member": "(+1/0)"}]}, {"quantity": "the classical barrier to capturing a hole, in eV, where the level is in the gap and the curves give one under 2.5", "methods_and_checks": ["DFT, in supercells of 120 to 224 sites, with the screened hybrid HSE06, r²SCAN with 1/ε∞ of exact exchange (DD-r²SCAN), the middle-range hybrid HISS and plain r²SCAN. Each has its own band edges and its own curves, along the line between the two charges' minima. A small v is a vacancy. These missed their lab check: half of 16 in HSE06 were 0.12 to 2.3 eV where the measured activation energy is under 0.09, so a high one doesn't show that the real capture is slow."], "members": [{"member": "(+2/+1)", "HSE06": 0.01, "DD-r²SCAN": 0.05, "HISS": 0.0, "r²SCAN": 0.02}, {"member": "(+1/0)"}]}]}